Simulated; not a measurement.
{"formula": "C6H6IKO4S", "space_group": "P2_1/c", "property": "relaxed structure and formation energy", "method": {"name": "r²SCAN+rVV10", "program": "dft", "known_error": "On molecular and organic crystals with hydrogen in our tests, none with a Hubbard U, it put 14 formation energies 0.1 eV per atom below their measured enthalpies, and made volumes 5% too small, on average. Its competing phases and elements may have used any of our builds. Put on one zero, their energies agreed within 0.13 meV per atom in nine of ten, but about one magnetic run in fifty ended in another state."}, "notes": ["The values with spin–orbit coupling rest on a further run, with no atom moved. All the others leave it out.", "The hull is built from a list of measured and predicted phases of these elements, in the same method. Most of those were relaxed by a learned potential and then loosely by DFT, which in a few left the potential's cell as it was.", "The formation energy leaves out zero-point energy, which matters with so much hydrogen.", "An organic compound can lie far above the hull and still keep, since its bonds change only over high barriers.", "The groups are judged by their atoms' distances, and leave out bonds to metals.", "A label such as H1 counts that element's sites, in the structure's order.", "The gap in r²SCAN+rVV10 is typically 20 to 30% too narrow, by our tests.", "With spin–orbit coupling a gap in r²SCAN+rVV10 is usually too narrow, so it needn't be nearer the real one than the gap without."], "caution": "Some of these results are doubtful; see the notes after them.", "values": {"formation_energy_eV_per_atom": -0.583, "energy_above_hull_meV_per_atom": 209, "cohesive_energy_eV_per_atom": 4.64, "band_gap_eV": 3.94, "gap_is_direct": false, "least_direct_gap_eV": 3.95, "density_g_per_cm3": 2.34, "volume_Å3_per_atom": 12.7, "magnetic_order": "none", "formation_energy_with_spin_orbit_eV_per_atom": -0.583, "band_gap_with_spin_orbit_eV": 3.83, "least_direct_gap_with_spin_orbit_eV": 3.85, "covalent_groups_of_non_metals_per_formula_unit": {"H2O": 1, "C6H4IO3S": 1}, "dimensions_of_bonding": 2, "is_polar": false, "nearest_neighbours_Å": {"H–O": 0.96, "H–C": 1.08, "C–C": 1.39, "O–S": 1.46, "C–I": 2.11, "K–O": 2.67}, "neighbours": {"K": "8 O (7 at 2.67 to 2.87 and 1 at 3.22 Å) [1 more O at 3.52 Å]", "H1": "1 O at 0.96 Å, facing 1 I at 3.28 Å (O–H···I 147°, beyond van der Waals contact)", "H2": "1 O at 0.97 Å, facing 1 O at 1.84 Å (O–H···O 167°)", "H3, H4, H5 and H6": "1 C at 1.08 Å", "C1": "2 C at 1.40 Å (119° apart) and 1 S at 1.79 Å", "C2, C4, C5 and C6": "1 H at 1.08 Å and 2 C at 1.39 to 1.40 Å (C–C–C 120°)", "C3": "2 C at 1.39 and 1.40 Å (120° apart) and 1 I at 2.11 Å", "O1": "1 S at 1.46 Å and 3 K (1 at 2.68, 1 at 2.76 and 1 at 3.22 Å)", "O2": "1 S at 1.46 Å and 2 K at 2.67 and 2.72 Å", "O3": "1 S at 1.46 Å and 1 K at 2.86 Å", "O4": "2 H at 0.96 and 0.97 Å (105° apart) and 2 K at 2.73 and 2.87 Å (K–O–K 78°)", "S": "3 O at 1.46 Å and 1 C at 1.79 Å", "I": "1 C at 2.11 Å"}, "shortest_distances_of_other_pairs_Å": {"K–S": 3.35, "K–K": 3.52}, "lowest_mixture_of_other_formulas": [{"formula": "H2O", "space_group": "R-3", "share_of_atoms": 0.474, "formation_energy_eV_per_atom": -1.067, "structure_is_from": "the Materials Project"}, {"formula": "C", "share_of_atoms": 0.289}, {"formula": "KI", "space_group": "Fm-3m", "share_of_atoms": 0.105, "formation_energy_eV_per_atom": -1.693, "structure_is_from": "the Materials Project"}, {"formula": "CO2", "space_group": "Pa-3", "share_of_atoms": 0.079, "formation_energy_eV_per_atom": -1.384, "structure_is_from": "the Materials Project"}, {"formula": "S", "share_of_atoms": 0.053}], "energy_above_that_mixture_meV_per_atom": 209}, "measured": ["The calculation began from the structure of COD 2218956 (Arshad et al., Acta Crystallographica E, 2008, doi:10.1107/S1600536808019429).", "Measured: volume 13.53 Å³/atom (296 K, diffraction)."], "structure": {"cell": {"a": 13.673, "b": 8.77, "c": 8.052, "beta": 92.24}, "sites": [["K", "4e", 0.0138, 0.1958, 0.459], ["H", "4e", 0.2006, 0.0328, 0.6206], ["H", "4e", 0.1367, 0.5147, 0.2638], ["H", "4e", 0.2209, 0.7123, 0.8995], ["H", "4e", 0.3922, 0.7527, 1.0044], ["H", "4e", 0.4919, 0.0657, 0.1443], ["H", "4e", 0.4723, 0.1131, 0.6258], ["C", "4e", 0.2597, 0.5495, 0.7155], ["C", "4e", 0.2808, 0.6521, 0.8445], ["C", "4e", 0.3364, 0.0284, 0.1431], ["C", "4e", 0.3769, 0.6747, 0.9021], ["C", "4e", 0.4326, 0.0047, 0.2001], ["C", "4e", 0.4526, 0.5965, 0.8298], ["O", "4e", 0.0776, 0.6097, 0.7684], ["O", "4e", 0.1204, 0.1475, 0.1853], ["O", "4e", 0.12, 0.5611, 0.4837], ["O", "4e", 0.1385, 0.513, 0.143], ["S", "4e", 0.1341, 0.5156, 0.658], ["I", "4e", 0.315, 0.1845, 0.9458]], "relaxed_in": "r²SCAN+rVV10", "before_relaxation": {"source": "a measured one from the Crystallography Open Database", "space_group": "P2_1/c", "cell": {"a": 13.899, "b": 9.068, "c": 8.165, "beta": 92.26}, "sites": [["K", "4e", 0.0175, 0.2078, 0.4772], ["H", "4e", 0.0721, 0.0252, 0.6706], ["H", "4e", 0.1398, 0.5172, 0.2494], ["H", "4e", 0.2331, 0.7062, 0.889], ["H", "4e", 0.3909, 0.7444, 0.9737], ["H", "4e", 0.4768, 0.0559, 0.1559], ["H", "4e", 0.4879, 0.1126, 0.6404], ["C", "4e", 0.2582, 0.5494, 0.7203], ["C", "4e", 0.2817, 0.6523, 0.8416], ["C", "4e", 0.3324, 0.0291, 0.1507], ["C", "4e", 0.3762, 0.6753, 0.8924], ["C", "4e", 0.4274, 0.0039, 0.2031], ["C", "4e", 0.4485, 0.5972, 0.824], ["O", "4e", 0.0822, 0.6239, 0.7625], ["O", "4e", 0.1159, 0.1297, 0.2066], ["O", "4e", 0.1225, 0.5527, 0.4923], ["O", "4e", 0.1268, 0.5113, 0.1461], ["S", "4e", 0.1344, 0.5216, 0.6654], ["I", "4e", 0.3106, 0.1856, 0.9638]]}}, "notes_on_the_results": {"notes": ["DFT reaches this structure both by itself and after a learned potential has taken the relaxation's first steps. No distortion of lower symmetry was looked for, except any that an order of spins or orbitals brings, so the crystal may be unstable against one.", "Its volume ends 6% smaller than in the measured structure from which it began. The calculation leaves out thermal and zero-point expansion.", "The strongest bonds, judged by their lengths, form layers, and the shortest contact between those is H–H at 2.57 Å. Between atoms other than H it is C–C at 3.43 Å.", "The formation energy is relative to bcc K, H₂ molecules, graphite, O₂ molecules, orthorhombic S₈ and solid I₂.", "No moments survive from a start with parallel spins.", "The band gap is indirect, from the zone-boundary point k = (0, 0.5, 0) to Γ. The least direct gap lies at the zone-boundary point k = (0.5, 0, 0). Here k is in the reciprocal axes of the conventional cell.", "Its band edges weren't searched for again with spin–orbit coupling, so its gap with that may be too wide."]}, "run_times": {"relaxation_and_ground_state": ["The learned potential PET-MAD, first guess at the structure, which DFT may not use (76 atoms): 46 s on 4 vCPUs (AMD EPYC).", "r²SCAN+rVV10 single point, 3 runs (76 atoms): from 11 s (8 k-points) to 23 s (12 k-points, spin-polarised) on 16 vCPUs (AMD EPYC), summing to 54 s.", "r²SCAN+rVV10 relaxation, 4 runs (76 atoms): from 20 s (12 k-points, 2 steps) to 73 s (12 k-points, 20 steps) on 16 vCPUs (AMD EPYC), summing to 2.8 min.", "r²SCAN+rVV10 single point with band energies, 3 runs (76 atoms, 12 k-points): from 22 s (bands at 15 k-points) to 36 s (bands at 44 k-points) on 16 vCPUs (AMD EPYC), summing to 85 s.", "r²SCAN+rVV10+SOC single point with band energies (76 atoms, 8 k-points, bands at 14 k-points): 40 s on 16 vCPUs (AMD EPYC).", "Together these used 96 vCPU-minutes."]}}